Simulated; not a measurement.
{"formula": "AlN", "space_group": "P6_3mc", "property": "point defect", "of": {"defect": "S on N's site"}, "method": {"name": "HSE06 supercell at one k-point, with the atoms relaxed from where r²SCAN left them after a search in PBEsol, and corrected for its size, with r²SCAN's changes of energy in a larger supercell of 156 atoms", "program": "VASP 6.6.1, with our DFT code for the band gap and the permittivities, and pydefect 0.10.1 for the correction", "known_error": "Twenty donors' levels were 0.13 eV from measured ones on average, but the eight deeper than 0.1 eV were 0.3 off and the worst 1.2; those tests had no larger supercell and no relaxation in the hybrid."}, "notes": ["Charges from +1 to −1 were calculated, in a supercell of 64 atoms whose images lie 9.6 Å apart. There, at one mean-value k-point, away from Γ, VASP relaxed ten defect structures with PBEsol, and then, with r²SCAN, the best at each charge that the defect held. A relaxation stops, often at its first step in the second functional, once it is predicted to gain under 4 meV more in the first or 8 meV in the second, and that gain is counted. One that runs out of steps may have up to 50 meV left. The size correction (after Kumagai and Oba) uses a static permittivity of 7.7 to 9.1 by axis.", "Only the nearest neighbours are listed, so longer bonds may be left out.", "The remaining notes are on the crystal's structure and ground state.", "The gap in r²SCAN is typically 20 to 30% too narrow, by our tests."], "caution": "Some of these results are doubtful; see the notes after them.", "structure": {"cell": {"a": 3.107, "c": 4.979}, "sites": [["Al", "2b", "1/3", "2/3", 0], ["N", "2b", "1/3", "2/3", 0.3816]], "relaxed_in": "r²SCAN", "starting_structure": "a measured one from the Crystallography Open Database"}, "values": {"host_band_gap_eV": 5.6, "stable_charges": [1, 0], "transition_levels": [{"charges": "+1/0", "above_valence_band_eV": null, "below_conduction_band_eV": null}]}, "ground_state": {"method": "r²SCAN", "program": "our DFT code", "energy_above_hull_meV_per_atom": 0, "magnetic_order": "none"}, "notes_on_the_results": {"notes": ["VASP then relaxed the perfect cell and three of the defect's structures in HSE06, on the same lattice. The perfect cell's atoms hardly moved. The valence-band top is the perfect cell's highest level, moved by r²SCAN's step from its k-point to the true top, and the gap of 5.6 eV is HSE06's by our DFT code.", "A carrier that is widely spread in r²SCAN isn't shown to be localised in the hybrid. In so small a cell its exchange with itself and the size correction then make its level too deep, so that isn't settled.", "With r²SCAN, VASP also relaxed the states that are stable or nearly so in a larger supercell, of 156 atoms whose images lie 12.3 Å apart, and corrected them likewise. That changed their energies by −0.09 eV at +1 and +0.07 eV at −1. HSE06 wasn't run in that cell, and its energies at those charges are given the same changes.", "As the Fermi level rises through the gap, the defect's charge goes from +1 to 0. (+1/0) isn't settled, and came out 5.34 eV above the valence-band top and 0.26 eV below the conduction-band bottom. No negative state was found to be stable in the gap (though the crossing (0/−1) lies only 0.07 eV inside the conduction band).", "Counting from the valence-band top, the study from r²SCAN's energies, in the same gap, has (+1/0) not settled.", "At a charge of +1, it has 4 Al at 2.20 to 2.25 Å, where N had 4 Al at 1.89 Å. At a charge of 0, with one unpaired electron and 54% of the atoms' spin on one Al and three N, it has 4 Al at 2.21 to 2.30 Å, where N had 4 Al at 1.89 Å.", "The defect's own relaxation in HSE06 gained 0.00 eV at +1, 0.01 eV at 0 and 0.01 eV at −1. At a charge of 0 the hybrid started from a structure that may spread the electron too far in so polar a crystal, so its level may be deeper.", "The following capture's numbers are only for information, and aren't settled, since its level isn't. At a charge of 0 the defect can capture a hole from the valence-band top, which frees 5.34 eV. The atoms then move, by 1.8 amu^½ Å in mass-weighted distance, and give 1.34 eV to phonons, so the emission peaks at 4.00 eV. Of that relaxation, 0.22 eV is the correction for the cell's size, mostly for the ions' polarisation beyond it. The motion and its forces are only those within the cell. By the forces that set off that motion, the phonons' mean energy is 77 meV, and so the Huang–Rhys factor is 17. That makes the band 0.76 eV wide at half its height in the cold, and 0.80 eV at 300 K. The two states' parabolas cross 3.0 eV up, which is the classical barrier to capture without light. Any error in HSE06's gap passes into these energies.", "HSE06 often makes so wide a gap too narrow, by a few tenths of an eV or, in the widest, by over 2 eV, so levels may lie further from one edge or both than is given, and one just inside the true gap may be missed.", "The remaining notes are on the crystal's structure and ground state.", "Only estimates put some other structures of this formula higher, so one may still be lower. They rest partly on a stored DFT result in our DFT code's r²SCAN, and partly on structures that a learned potential relaxed, and DFT didn't."]}, "run_times": {"this_property": ["Our DFT code, r²SCAN single point (4 atoms, 320 k-points): 4 s on 4 vCPUs (AMD EPYC).", "Our DFT code, HSE06 single point (4 atoms, 144 k-points): 3 s on 16 vCPUs (AMD EPYC).", "Our DFT code, r²SCAN single point with band energies (4 atoms, 600 k-points, bands at 4 k-points): 4 s on 4 vCPUs (AMD EPYC).", "Our DFT code, r²SCAN DFPT Γ-point phonons, permittivity and Born charges with their ground state (4 atoms, 320 k-points, 320-point k-mesh for the density and further k-points of its own for the field's response): 8 s on 4 vCPUs (Intel Xeon).", "pydefect, finite-size charge corrections, 18 runs: 2 to 3 s each on 4 vCPUs, summing to 37 s.", "Its runs, timed or not, include those on the perfect crystal, and the semilocal search for the defect's structures."]}}